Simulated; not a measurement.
{"formula": "LiAgPu2S4", "space_group": "P2/m", "property": "effective masses", "method": {"name": "r²SCAN without spin–orbit coupling or phonons, as the bare bands' conductivity masses, averaged over each edge's carriers at 300 K", "program": "The DFT code and BoltzTraP2 26.3.1", "known_error": "We have no test on magnets or on bands as narrow as its electrons', whose masses depend strongly on the functional, and whose real carriers often hop as small polarons."}, "notes": ["A carrier's mass is the harmonic mean over directions.", "The distance to the next band is the least at one k-point, among the states within 0.1 eV of the edge.", "A density-of-states mass is that of one band with both spins which would hold as many carriers.", "The moments are held in their order, which a real crystal may have lost at 300 K. Another order, even of nearly the same energy, can halve or double a heavy mass.", "In reality an actinide's 5f bands are much changed by spin–orbit coupling and by correlation, which are left out, so the figures for any edge that is made of them are only a rough guide.", "Coordinates of k are in the reciprocal axes of the conventional cell.", "The remaining notes are on the crystal's structure and ground state.", "A partly filled 5f shell has several states in r²SCAN, and a calculation can end in one that is up to 0.1 eV per atom above the lowest, with another gap and another ranking of the magnetic orders.", "r²SCAN puts the filled 5f levels of plutonium too high and the empty ones too low, so the real gap may be much wider than r²SCAN's.", "The ground state's two gaps alone don't show whether spin–orbit coupling has inverted the bands.", "r²SCAN can choose the wrong magnetic order, or give one to a crystal that really has none."], "caution": "Some of these results are doubtful; see the notes after them.", "values": {"electron_mass_mₑ": 9.8, "electron_masses_by_direction_mₑ": {"along b": 5.8, "at 13° from the normal to the ab plane": 10, "at 13° from a": 30}, "electron_density_of_states_mass_mₑ": 9.1, "effective_density_of_conduction_states_at_300_K_per_cm3": 6.8e+20, "conduction_bottom_at": "near k = (0.24, 0.5, 0.28)", "distance_to_the_next_conduction_band_of_its_spin_eV": 0.0, "distance_to_the_conduction_bottom_of_the_other_spin_eV": 1.36, "hole_mass_mₑ": 0.52, "hole_masses_by_direction_mₑ": {"along b": 0.25, "at 2° from [101]": 0.59, "at 7° from [10−1]": 9.2}, "hole_density_of_states_mass_mₑ": 0.78, "effective_density_of_valence_states_at_300_K_per_cm3": 1.7e+19, "valence_top_at": "zone-boundary point k = (0.5, 0, 0)", "distance_to_the_next_valence_band_of_its_spin_eV": 0.13, "distance_to_the_valence_top_of_the_other_spin_eV": 1.13}, "structure": {"cell": {"a": 6.507, "b": 4.081, "c": 7.045, "beta": 111.27}, "sites": [["Li", "1a", 0, 0, 0], ["Ag", "1f", 0, 0.5, 0.5], ["Pu", "1e", 0.5, 0.5, 0], ["Pu", "1g", 0.5, 0, 0.5], ["S", "2m", 0.2497, 0, 0.7545], ["S", "2n", 0.2519, 0.5, 0.2463]], "relaxed_in": "r²SCAN", "starting_structure": "a calculated one from the Alexandria database"}, "ground_state": {"method": "r²SCAN", "program": "dft", "energy_above_hull_meV_per_atom": 23, "magnetic_order": "ferromagnetic", "kind_of_order_is_decided_in_this_method": false}, "notes_on_the_results": {"notes": ["HSE06 puts the conduction bottom at Γ, so the electrons' masses may differ from these.", "The gap of these bands, 0.40 eV, is well under HSE06's, 1.71, so a light band's mass is probably too light.", "The remaining notes are on the crystal's structure and ground state.", "The ground state's moments on plutonium are the spins alone, without the orbital moments that spin–orbit coupling brings. The real moments on plutonium, and their order, may be quite different, or they may vanish.", "The magnetic order is undecided, since the runs disagree on how the lowest states rank."]}, "run_times": {"this_property": ["r²SCAN single point with band energies, 7 runs (8 atoms, 576 k-points, spin-polarised): from 50 s (bands at 258 k-points) to 3.6 min (bands at 320 k-points) on 16 vCPUs, summing to 14 min.", "BoltzTraP2, band interpolation and Boltzmann transport (8 atoms, 8 bands, 613 irreducible k-points): 16 s on 4 vCPUs (AMD EPYC).", "Together these used 3.7 vCPU-hours."]}}